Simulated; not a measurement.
{"formula": "BaNd2ZnS5", "space_group": "I4/mcm", "property": "relaxed structure and formation energy", "method": {"name": "r²SCAN", "program": "our DFT code", "known_error": "On compounds of trivalent lanthanides with 4f in the core in our tests, it missed measured volumes by 1.5% and five formation enthalpies by 0.1 eV per atom on average. Its competing phases and elements may have used any of our builds. Put on one zero, their energies agreed within 0.13 meV per atom in nine of ten, but about one magnetic run in fifty ended in another state."}, "notes": ["A learned potential took the relaxation's first steps, and DFT finished it. No distortion of lower symmetry was looked for, except any that an order of spins or orbitals brings, so the crystal may be unstable against one.", "The hull is built from a list of measured and predicted phases of these elements, in the same method. Most of those were relaxed by a learned potential and then loosely by DFT, which in a few left the potential's cell as it was.", "A label such as S1 counts that element's sites, in the structure's order.", "Our list of phases has no other structure of this formula, so none was compared.", "Nd is calculated as trivalent, with its 4f electrons held in the core, so their moment and levels are left out. Its PAW file is pslibrary's, regenerated with an added f projector that was set by agreement with VASP.", "Holding 4f in the core leaves false steps in formation energy from one lanthanide to the next. The energy above the hull mostly cancels these steps. A frozen 4f shell overstates the lanthanides' contraction. In our r²SCAN tests against measured cells, insulators' volumes were typically 2% too large with Pr or Nd and 1 to 2% too small with Dy to Tm, against 0.5% too large with Y, La or Lu.", "The gap in r²SCAN is typically 20 to 30% too narrow, by our tests."], "values": {"formation_energy_eV_per_atom": -2.097, "energy_above_hull_meV_per_atom": 14, "band_gap_eV": 1.55, "gap_is_direct": true, "least_direct_gap_eV": 1.55, "density_g_per_cm3": 5.09, "volume_Å3_per_atom": 23.6, "magnetic_order_without_4f_moments": "none", "dimensions_of_bonding": 3, "is_polar": false, "nearest_neighbours_Å": {"Zn–S": 2.29, "Nd–S": 2.8, "Ba–S": 3.4}, "neighbours": {"Ba": "10 S (8 at 3.40 and 2 at 3.41 Å)", "Nd": "8 S (2 at 2.80, 2 at 2.96 and 4 at 3.07 Å) and 1 Nd at 3.62 Å", "Zn": "4 S at 2.29 Å [ZnS₄ tetrahedron, angles 93 to 118°]", "S1": "4 Nd at 2.96 Å and 2 Ba at 3.41 Å", "S2": "1 Zn at 2.29 Å, 3 Nd (1 at 2.80 and 2 at 3.07 Å) and 2 Ba at 3.40 Å"}, "shortest_distances_of_other_pairs_Å": {"Nd–Zn": 3.86, "Ba–Zn": 3.95}, "lowest_mixture_of_other_formulas": [{"formula": "BaNd2S4", "space_group": "Pnma", "share_of_atoms": 0.778, "formation_energy_eV_per_atom": -2.434, "structure_is_from": "the Materials Project"}, {"formula": "ZnS", "space_group": "F-43m", "share_of_atoms": 0.222, "formation_energy_eV_per_atom": -0.982, "structure_is_from": "the Materials Project"}], "energy_above_that_mixture_meV_per_atom": 14}, "measured": ["Measured at an unlisted temperature: a = 7.839 Å and c = 13.613 Å (Wakeshima and Hinatsu, Journal of Solid State Chemistry 159, 163, 2001; COD 1526915). The relaxed volume is 1.6% larger. In the measured cell, the relaxed fractional coordinates put every atom within 0.01 Å of its measured place.", "The measured magnetic order is antiferromagnetic, in a 2-Q pattern of ferromagnetic dimers, down to 1.4 K, by neutron diffraction, on a single crystal (Marshall et al., Nature Communications, 2023). The calculation holds the 4f electrons of Nd in the core, and so leaves out their moments.", "The measured ordered moment of its Nd atoms is 2.6 ± 0.1 μB, at a low temperature, by neutron diffraction, on a single crystal (Marshall et al., Nature Communications, 2023). The calculation holds the 4f electrons of Nd in the core, and so leaves out their moments.", "The measured Néel temperature is 2.9 K, by specific heat, on a single crystal (Billingsley et al., arXiv:2208.12180, 2022). The calculation holds the 4f electrons of Nd in the core, and so leaves out their moments.", "The measured direction of the moments is along [110] and [1-10], by neutron scattering (quoted by Billingsley et al., arXiv:2208.12180, 2022). The calculation holds the 4f electrons of Nd in the core, and so leaves out their moments.", "The measured effective moment of the f ion is 3.3 μB, a mean over directions, from a Curie–Weiss fit, on a single crystal (Billingsley et al., arXiv:2208.12180, 2022).", "A real order can be non-collinear, or repeat over a longer distance than any of the few arrangements that are calculated.", "Measured: volume 23.24 Å³/atom (diffraction)."], "structure": {"cell": {"a": 7.895, "c": 13.629}, "sites": [["Ba", "4a", 0, 0, 0.25], ["Nd", "8h", 0.1621, 0.6621, 0], ["Zn", "4b", 0, 0.5, 0.25], ["S", "4c", 0, 0, 0], ["S", "16l", 0.1488, 0.6488, 0.3655]], "relaxed_in": "r²SCAN", "before_relaxation": {"source": "a measured one from the Crystallography Open Database", "space_group": "I4/mcm", "cell": {"a": 7.839, "c": 13.613}, "sites": [["Ba", "4a", 0, 0, 0.25], ["Nd", "8h", 0.1622, 0.6622, 0], ["Zn", "4b", 0, 0.5, 0.25], ["S", "4c", 0, 0, 0], ["S", "16l", 0.1497, 0.6497, 0.3657]]}}, "notes_on_the_results": {"notes": ["Through its 10 S, Ba shares faces with 8 Nd, edges with 4 Ba and 4 Zn, and corners with 2 Ba and 8 Nd. Through its 8 S, Nd shares faces with 4 Ba and 5 Nd, edges with 2 Zn, and corners with 4 Ba, 2 Nd and 2 Zn. Through its 4 S, Zn shares edges with 4 Ba and 4 Nd, and corners with 4 Nd.", "The formation energy is relative to bcc Ba, double hcp Nd, hcp Zn and orthorhombic S₈.", "The relaxed crystal is itself among the listed phases, one from the Materials Project, and the Materials Project or the COD lists a sample in its space group.", "No moments survive from a start with parallel spins.", "The band gap is direct, at the zone-boundary point k = (0, 0, 1). Here k is in the reciprocal axes of the conventional cell."]}, "run_times": {"relaxation_and_ground_state": ["The learned potential PET-OMat, first guess at the structure, which DFT may not use (18 atoms): 9 s on 4 vCPUs (AMD EPYC).", "Our DFT code, r²SCAN single point, 2 runs (18 atoms): 17 s (5×5×5 k-mesh) and 19 s (3×3×3 k-mesh, spin-polarised) on 4 vCPUs (AMD EPYC).", "Our DFT code, r²SCAN relaxation (18 atoms, 3×3×3 k-mesh, 5 steps): 15 s on 4 vCPUs (AMD EPYC).", "Our DFT code, r²SCAN single point with band energies (18 atoms, 3×3×3 k-mesh, bands at 41 k-points): 9 s on 16 vCPUs (AMD EPYC).", "Our DFT code, r²SCAN single point with band energies (18 atoms, 3×3×3 k-mesh, bands at 18 k-points): 12 s on 4 vCPUs (AMD EPYC).", "Together these used 7.2 vCPU-minutes."]}}